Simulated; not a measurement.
{"formula": "C6H7AuN4", "space_group": "P-1", "property": "orbital make-up of the electronic states", "method": {"name": "r²SCAN+rVV10, with Löwdin's projections of the states", "program": "our DFT code", "known_error": "In our tests on 61 crystals, our DFT code and VASP agreed within 0.05 eV on a centre and 1 point on a share nine times in ten, but another choice of orbitals often changes a share by 10 to 60% of itself, and typically moves a centre by 0.1 eV, or by 0.3 for an early metal's d and 0.7 for a metal's p."}, "notes": ["Our DFT code projects the states on free atoms' orbitals, made orthogonal by Löwdin's method, and our own script averages over energy, so counts and shares are approximate.", "A shell's centre is the mean energy of the middle 80% of its filled states, over all its element's atoms, and its marks are the means around their 10% and 90% points. Its count includes its share of the bonds, so a formally empty shell has one too.", "What a shell has below the lowest energy that is counted, as in the 2s bands of N, O and F, is left out, so its count can be short.", "Energies are from the valence-band top, and states are counted down to −12 eV. A shell may have gaps between its marks, so its centre is a mean and needn't be a level. Weight in a distant band can pull a mark far out, and the centre too.", "The shares of the highest filled and the lowest empty state are means over any states that are degenerate with them. Those within 0.3 eV can differ, since a flatter band nearby can outweigh that state.", "The rest of the states lies in shells that aren't named, such as most elements' outer s, or in no orbital, as between the atoms. Most metals' empty p shells aren't projected on, so their neighbours' counts and shares take in part of that weight.", "These states are calculated without spin–orbit coupling, which would split Au 5d.", "The remaining notes are on the crystal's structure and ground state.", "In a crystal of molecules, the gap in r²SCAN+rVV10 was typically 35 to 45% narrower than by G₀W₀ in our tests."], "values": {"filled_shells": {"Au 5d": {"electrons_per_atom": 9.5, "centre_eV": -2.09, "lower_mark_eV": -4.9, "upper_mark_eV": -1.0}, "C 2p": {"electrons_per_atom": 2.7, "centre_eV": -4.43, "lower_mark_eV": -8.6, "upper_mark_eV": -0.9}, "N 2p": {"electrons_per_atom": 3.4, "centre_eV": -3.85, "lower_mark_eV": -8.8, "upper_mark_eV": -1.3}, "H 1s": {"electrons_per_atom": 0.6, "centre_eV": -6.21, "lower_mark_eV": -9.9, "upper_mark_eV": -3.7}}, "shares_within_0.3_eV_of_the_valence_band_top_percent": {"C 2p": 51, "Au 5d": 22, "N 2p": 7, "the rest": 20}, "shares_within_0.3_eV_of_the_conduction_band_bottom_percent": {"C 2p": 34, "N 2p": 29, "H 1s": 4, "Au 5d": 1, "the rest": 32}, "shares_of_the_highest_filled_state_percent": {"C 2p": 78, "Au 5d": 9, "N 2p": 6, "the rest": 7}, "shares_of_the_lowest_empty_state_percent": {"C 2p": 39, "N 2p": 30, "H 1s": 5, "the rest": 26}}, "structure": {"cell": {"a": 6.76, "b": 6.616, "c": 10.153, "alpha": 100.02, "beta": 95.42, "gamma": 115.97}, "sites": [["Au", "2i", 0.229, 0.0844, 0.4301], ["C", "2i", 0.0021, 0.9247, 0.2606], ["C", "2i", 0.1738, 0.6275, 0.6542], ["C", "2i", 0.1508, 0.6987, 0.9027], ["C", "2i", 0.2874, 0.7341, 0.0209], ["C", "2i", 0.4591, 0.695, 0.8517], ["C", "2i", 0.4734, 0.2572, 0.5915], ["N", "2i", 0.1271, 0.1652, 0.8414], ["N", "2i", 0.2615, 0.6752, 0.7988], ["N", "2i", 0.3768, 0.6346, 0.3172], ["N", "2i", 0.4773, 0.7308, 0.9862], ["H", "2i", -0.0139, 0.6855, 0.8826], ["H", "2i", -0.0076, 0.5233, 0.6369], ["H", "2i", 0.2154, 0.7896, 0.6237], ["H", "2i", 0.2478, 0.5331, 0.5965], ["H", "2i", 0.2653, 0.757, 0.1251], ["H", "2i", 0.3807, 0.2398, 0.9472], ["H", "2i", 0.4218, 0.3239, 0.2062]], "relaxed_in": "r²SCAN+rVV10", "starting_structure": "a measured one from the Crystallography Open Database"}, "ground_state": {"method": "r²SCAN+rVV10", "program": "our DFT code", "energy_above_hull_meV_per_atom": 246, "magnetic_order": "none"}, "notes_on_the_results": {"notes": ["The remaining notes are on the crystal's structure and ground state.", "Its volume ends 9% smaller than in the measured structure from which it began. The calculation leaves out thermal and zero-point expansion."]}, "run_times": {"this_property": ["Our DFT code, r²SCAN+rVV10 single point with density of states (36 atoms, 75 k-points, 600-point k-mesh for the density of states): 87 s on 16 vCPUs (AMD EPYC)."]}}